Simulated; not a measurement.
{"formula": "HfZrBiSb", "space_group": "P-6m2", "property": "optical response and colour of a metal", "method": {"name": "r²SCAN+rVV10", "program": "dft", "known_error": "In our tests on 21 metals, its reflectance near 633 nm missed the measured one by 4 percentage points in the median, but by 19 to 28 in copper, TiN and AuAl₂, and in an earlier test by 38 in VN."}, "notes": ["The spectrum is that of independent particles, without local fields or spin–orbit coupling. The free electrons' damping isn't calculated, but taken as 0.1 eV. The transitions between bands are smeared by 0.1 eV, and their lifetimes, which would smooth peaks and dips, are left out.", "A reflectance is a flat surface's at normal incidence, and the colour is that of its mirror reflection in daylight. They and ε are means over polarisations. The film is free-standing and has that mean ε, and the sunlight is AM1.5G. The sphere is far smaller than the wavelength, and a value for a range is a mean over photon energy. The dip is the lowest clear local minimum from 390 to 750 nm, and its place is only rough.", "The lowest plasmon is taken as the first energy at which ε₁ rises through zero with an ε₂ under 2, or under 5 if that zero is sharp. The strongest peak of energy loss can lie far higher. Over 8 eV ε₁ often grazes zero, so the plasmon can be many eV wide, and another zero could have counted. Its energy hasn't been tested against measurement."], "structure": {"cell": {"a": 4.139, "c": 13.549}, "sites": [["Hf", "2g", 0, 0, 0.3657], ["Zr", "2h", "1/3", "2/3", 0.1378], ["Bi", "1a", 0, 0, 0], ["Bi", "1d", "1/3", "2/3", 0.5], ["Sb", "2i", "2/3", "1/3", 0.2538]], "relaxed_in": "r²SCAN+rVV10", "starting_structure": "a calculated one from the Open Quantum Materials Database"}, "values": {"unscreened_plasma_energy_of_free_electrons_eV": 2.31, "least_unscreened_plasma_energy_over_polarisations_eV": 1.82, "polarisation_of_plasmon_and_onset": "across c", "lowest_plasmon_eV": 17.05, "interband_onset_eV": null, "reflectance_percent": {"450 nm": 46, "550 nm": 45, "633 nm": 48, "650 nm": 49}, "permittivity_at_633_nm": {"ε1": 2.3, "ε2": 16}, "dip_in_reflectance": {"wavelength_nm": 490, "reflectance_percent": 44}, "interband_ε2": {"0.5 eV": 48, "0.75 eV": 39, "1 eV": 33, "1.25 eV": 25, "1.5 eV": 25, "2 eV": 15, "3 eV": 17, "5 eV": 11}, "colour_CIELAB": {"L*": 73, "a*": 3, "b*": 0, "C*": 3}, "sunlight_absorbed_by_an_opaque_piece_percent": 48, "daylight_through_a_10_nm_film_percent": 30, "width_of_hyperbolic_range_eV": 0.0, "absorption_of_a_small_sphere_in_water_um2_per_um3": {"400 to 700 nm": 13, "700 to 1350 nm": 5.5}, "mean_interband_ε2_from_800_to_2500_nm": 33}, "ground_state": {"method": "r²SCAN+rVV10", "program": "dft", "energy_above_hull_meV_per_atom": 71, "magnetic_order": "none"}, "notes_on_the_results": {"notes": ["The free electrons' plasma energy is 2.31 eV (2.5 across c and 1.8 along c). The plasmon is given for light polarised across c, where the crystal conducts best. That polarisation's ε₁ first rises through zero at 0.46 eV, but with an ε₂ of 57 that is too damped to count as a plasmon. The lowest zero that is sharp, or has little loss, is the plasmon at 17.05 eV.", "Up to 8 eV, the mean ε₂ of the transitions between bands has a local peak of 17 at 2.9 eV. For light polarised across c, the ε₂ of the transitions between bands is already over 1 at 0.3 eV, the lowest energy that is looked at, so no onset is given. A clear window, in which it stays under 1 just above the plasmon, is looked for only where the plasmon lies under 5 eV.", "At 633 nm, by axis, ε is 5.8 + 14i across c and −4.8 + 20i along c. Depending on the polarisation, it reflects 43% across c and 59% along c, a contrast of 16 points.", "The absorption of a small sphere of it in water has no strong, clear peak between 0.5 and 5 eV, but rises to 50 μm² per μm³ by 5 eV. The sphere's plasmon needs ε₁ near −3.5 and a small ε₂.", "From 1.56 eV to 2.36 eV, ε₁ is negative for one polarisation and positive for another, and that is the widest of several such stretches. But to count as hyperbolic it has to be larger in size than ε₂ in both, and no such range is 0.05 eV wide. Within that stretch it comes nearest at 1.96 eV, where ε is 5.9 + 14i across c and −4.8 + 20i along c."]}, "run_times": {"this_property": ["r²SCAN+rVV10 single point with independent-particle optics (8 atoms, 484 k-points, 146 bands, k·p interpolation between the k-points): 3.3 min on 4 vCPUs (Intel Xeon)."]}}